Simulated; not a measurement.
{"step": "SiBr3I* → SiBr3* + I*", "face": "ZrSi₂(021)", "about": "Part of a network of reactions for the thermal atomic layer deposition of ZrSi2 on itself. The slab was cut from the crystal at rev-vdW-DF2's lattice (a = 3.698, b = 14.789, c = 3.674 Å), and is 8.9 Å thick, with its lowest 56% of atoms held and Si outermost. In rev-vdW-DF2 it had the lowest surface energy, by only 2.8%, of 36 endings of 9 low-index faces that aren't polar, each in its smallest cell, at chemical potentials midway between those of the film's equilibria with its two neighbouring solids. In rev-vdW-DF2's tests of this slab with Cl, CO and an adatom, a finer k-mesh than the energies' moved an energy of adsorption by up to 0.02 eV (1.3%), a wider cell (where the site was the same) by 0.03 eV (2.3%), and more held layers by 0.10 eV (7.1%), where the percentages are of those energies' mean size. By rev-vdW-DF2's static energies this ending would take up more Si even at the film's Si-poor limit, so a lone fragment here binds to a face that would probably be partly covered.", "method": "Plane-wave PAW DFT in our DFT code. rev-vdW-DF2 made the structures and vibrations, from starts that learned potentials proposed, and r²SCAN+rVV10, optB88-vdW and RPBE are single points on those structures. optB88-vdW is close kin to rev-vdW-DF2, so their agreement shows little, and RPBE has no dispersion, so it binds large fragments too weakly. A star marks what is adsorbed. Each fragment is alone in its cell on a clean face, where a film that grows is crowded and rough. Energies are electronic, with no zero-point energy unless they say so. The slab is Zr18Si36, with its lowest 30 atoms held, in a cell of 0.92 nm² by 27.5 Å, with a dipole correction. Its k-mesh is 2×2 shifted for structures and 3×3 for energies, which are extrapolated from a Gaussian smearing of 0.2 eV. Each energy had a search for lower electronic states. rev-vdW-DF2's also tested for a magnet, and the other methods have spin only where it found one. Wavenumbers are with the slab held still, so by the reduced mass the stretch of a bond to one of its atoms is too low, by up to about half where that atom is much the lighter. Reactants and products are each at their lowest found, and apart, from runs that aren't among those timed here. For a metal complex that any cycle doses, a whole silane, H2, O2, O3 and N2O, that is only among the forms in which it lands from the gas. Free molecules and solids were relaxed in rev-vdW-DF2 too, in cells and meshes of their own, and each method has one cutoff for them and the slab. Atoms count as bonded within 1.22 times the sum of their covalent radii plus 0.1 Å, and hollows of different stacking aren't told apart.", "search": "The learned potential PET-MAD began 18 scans and 40 guesses with the bonds half made, and refined the lowest, which it also tried at 24 other places. Another learned potential climbed from 32 copies of the lowest tops. DFT tried 4 of the lowest paths, and a lower one may exist. Moves between sites and conformers are taken to be faster than the step. One calculator jumped between all these structures, which is the likely cause of any warning on its trajectory's energy.", "known_errors": ["Against 15 barriers of small molecules on Ru, Rh, Ir and NiAl, derived from measurements (three are those of functionals that match molecular beams, one of them RPBE), the mean absolute error was 0.41 eV (46% of the mean size) in rev-vdW-DF2, 0.50 (55%) in r²SCAN+rVV10, 0.35 (39%) in optB88-vdW and 0.16 (18%) in RPBE. On average rev-vdW-DF2 put the 7 from the gas 0.56 eV (77%) too low, the 5 splittings on the surface 0.29 eV (31%) too low and the 3 recombinations 0.28 eV (22%) too high. In rev-vdW-DF2, 29 differences between them of over 0.2 eV (0.87 on average) were 58% off, and 86% had the right sign. So rev-vdW-DF2 missed our pass mark (0.2 eV and 25%, with differences under 50% off and 85% right in sign). RPBE met it. Trends between faces are barely tested. No measured case had a halogen, a precursor or a large ligand, or was on Mo or a silicide.", "A random 162 steps were searched again on PET-MAD alone, about three times as hard and from another seed. In rev-vdW-DF2 its top was over 0.1 eV lower (about 14% of a typical barrier) in 24, and that much higher in 11. Only 10 of the lower ones were converged saddles that lead to the products, and those were at most 0.5 eV lower.", "As a test of the program alone, VASP made r²SCAN+rVV10 single points on the same structures for 1099 steps of smaller fragments without spin. Its barriers differed from our DFT code's by a mean 0.004 eV (0.6% of their mean size), and by at most 0.03."], "outcome": "The top is a saddle that was converged on DFT's forces, with a negative curvature along its mode. DFT relaxations from its two sides gave the structures before and after it. Those could stop at 0.05 eV/Å, so either may be a shelf and no true minimum. The saddle's mode hardly changes the reacting Si–I distance, so it's mainly another motion, such as a turn, a slide or an approach to the slab.", "top_above_the_reactants_eV": {"rev-vdW-DF2": 0.07, "r²SCAN+rVV10": 0.08, "optB88-vdW": 0.08, "RPBE": 0.18, "range": "0.11 eV, 107% of their mean size (0.01 eV without RPBE)"}, "top_above_the_free_molecule_eV": {"rev-vdW-DF2": -0.7, "r²SCAN+rVV10": -0.59, "optB88-vdW": -0.78, "RPBE": 0.32, "range": "1.10 eV, 184% of their mean size (0.19 eV without RPBE)", "signs": "differ, but only by RPBE's"}, "reaction_energy_eV": {"rev-vdW-DF2": -1.79, "r²SCAN+rVV10": -2.04, "optB88-vdW": -1.73, "RPBE": -1.3, "range": "0.74 eV, 43% of their mean size (0.31 eV without RPBE)", "signs": "agree"}, "rates": {"about": "By transition-state theory, at kT/h over the highest in free energy of the top and the two sides, with no tunnelling, diffusion or count of equivalent paths. Where two fragments meet, a constant is per site, and is to be multiplied by both coverages. The adsorbate's atoms vibrate harmonically on a rigid slab, with imaginary modes and those under 50 cm⁻¹ raised to that, which understates the entropy of what is loosely bound.", "°C": [200, 300, 400], "forward": {"rev-vdW-DF2_zero_point_change_to_the_top_eV": -0.01, "rev-vdW-DF2_prefactor_over_the_top_at_300_°C_per_s": "2.1e+12", "log10_rate_constant_per_s": {"rev-vdW-DF2": [11.6, 11.7, 11.8], "r²SCAN+rVV10": [11.5, 11.6, 11.8], "optB88-vdW": [11.5, 11.7, 11.8], "RPBE": [10.5, 10.8, 11.0], "range": [1.1, 0.9, 0.8], "range_without_RPBE": [0.1, 0.1, 0.0]}}, "backward": {"rev-vdW-DF2_zero_point_change_to_the_top_eV": -0.01, "rev-vdW-DF2_prefactor_over_the_top_at_300_°C_per_s": "2.9e+12", "log10_rate_constant_per_s": {"rev-vdW-DF2": [-7.3, -3.9, -1.4], "r²SCAN+rVV10": [-10.1, -6.2, -3.4], "optB88-vdW": [-6.8, -3.4, -1.0], "RPBE": [-3.2, -0.5, 1.4], "range": [6.9, 5.7, 4.8], "range_without_RPBE": [3.3, 2.8, 2.4]}}, "from_the_gas": {"about": "Of an ideal gas that is trapped at every collision, and then either leaves or takes this step, on 15 sites a nm².", "collisions_per_site_and_s_at_10_Pa": [4100.0, 3700.0, 3400.0], "log10_chance_per_collision": {"rev-vdW-DF2": [0.0, 0.0, -0.2], "r²SCAN+rVV10": [0.0, -0.2, -0.6], "optB88-vdW": [0.0, 0.0, 0.0], "RPBE": [-8.6, -7.8, -7.2], "range": [8.6, 7.8, 7.2], "range_without_RPBE": [0.0, 0.2, 0.6]}}}, "in_rev-vdW-DF2": {"apart": {"SiBr3I*": "I to 1 Si and 1 Zr", "SiBr3*": "Br to 1 Zr; Si to 1 Si", "I*": "I to 1 Si and 1 Zr"}, "along_the_path": {"before": {"eV_against_the_top_on_the_structures_mesh": -0.06, "parting_Si2–I5_Å": 2.62, "bonded": "I to 1 Si and 1 Zr"}, "top": {"eV_against_the_top_on_the_structures_mesh": 0.0, "parting_Si2–I5_Å": 2.67, "bonded": "I to 1 Si and 1 Zr"}, "after": {"eV_against_the_top_on_the_structures_mesh": -1.33, "parting_Si2–I5_Å": 4.17, "bonded": "Si to 1 Si; Br to 1 Zr; I to 1 Si and 1 Zr"}}, "at_the_top": {"bonds_to_the_slab_Å": {"I5–Si(s)": [2.9], "I5–Zr(s)": [3.05]}, "own_bonds_Å": {"Br1–Si2": 2.24, "Si2–Br3": 2.25, "Si2–Br4": 2.27, "Si2–I5": 2.67}, "bader_charge_e": -0.29, "bader_charges_e": {"Br1": -0.61, "Si2": 1.81, "Br3": -0.61, "Br4": -0.63, "I5": -0.26}, "work_function_eV": {"clean": 4.95, "with_it": 5.01}, "d_band_centre_of_the_bonded_atoms_when_clean_eV": 1.31, "largest_move_of_a_slab_atom_Å": 0.21, "wavenumbers_cm-1": "5i 18 23 30 32 45 57 79 85 100 105 156 347 407 431", "structure_Å": "Br1 0.00 0.00 5.58; Si2 -0.66 0.29 3.46; Br3 -2.23 1.90 3.40; Br4 -1.60 -1.65 2.76; I5 1.42 0.58 1.81; Zr(s) 0.67 1.51 -0.99; Si(s) 3.01 0.01 -0.55"}}, "notes": ["SiBr3I* is taken as it lands from the gas, with no full bond from its Si to the slab. A form with one may be much lower, and may be the one in which it lands on another face.", "In RPBE the reactant lies above the free molecule at this structure, so that method's rates here mean little."], "run_times": ["a search for a fragment's poses with the learned potential PET-MAD (59 atoms): 802 s on 16 vCPUs (Intel Xeon).", "a search for a step's saddles with the learned potential PET-MAD (59 atoms): 1,426 s on 16 vCPUs (Intel Xeon).", "rev-vdW-DF2 search for a saddle and its ends in our DFT code, with the learned potential PET-MAD choosing the steps, 2 runs (59 atoms): 330 to 437 s each on 16 vCPUs (AMD EPYC).", "rev-vdW-DF2 relaxation of a slab in our DFT code (54 atoms): 18 s on 16 vCPUs (AMD EPYC).", "rev-vdW-DF2 single point on a slab in our DFT code, with a search for lower electronic states, 3 runs (54 to 59 atoms): 10 to 330 s each on 16 vCPUs (AMD EPYC, Intel Xeon).", "r²SCAN+rVV10 single point on a slab in our DFT code, with a search for lower electronic states, 2 runs (54 to 59 atoms): 152 to 227 s each on 16 vCPUs (AMD EPYC, Intel Xeon).", "optB88-vdW single point on a slab in our DFT code, with a search for lower electronic states, 2 runs (54 to 59 atoms): 75 to 91 s each on 16 vCPUs (Intel Xeon).", "RPBE single point on a slab in our DFT code, with a search for lower electronic states, 2 runs (54 to 59 atoms): 15 to 42 s each on 16 vCPUs (AMD EPYC, Intel Xeon).", "searches for saddles and their ends with a learned potential, and not DFT (59 atoms): 31 s on one shared H100.", "rev-vdW-DF2 force constants of an adsorbate by finite differences in our DFT code (59 atoms): 212 s on 16 vCPUs (AMD EPYC)."]}